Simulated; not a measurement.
{"formula": "AlF3", "space_group": "R-3c", "property": "a dopant's or impurity's charge states, levels and formation energy", "of": {"defect": "interstitial Ar"}, "series": ["Guests between the atoms in AlF3 (R-3c)", "Ar between the atoms in different crystals"], "results": {"r²SCAN": {"method": {"name": "r²SCAN supercell at one k-point, searched from several starting structures in PBEsol, corrected for its size, and set against HSE06's band edges, with the energies of the states that are stable or nearly so from a larger supercell of 152 atoms", "program": "VASP 6.6.1 for the supercells and the alignment of the band edges, and our DFT code for the host's permittivities, gap in HSE06 and competing phases, with our own scripts for the search, the relaxations and the size correction", "known_error": "As it's run here, against 10 measured levels of interstitials (all in Si or Ge), this method was 0.08 eV off on average, or 7% of the gap (18% at worst), where guessing mid-gap is 27% off. Any that it didn't find in the gap (2) count as at its edge. That passed our mark. The tests of the method as it's run here weren't blind: the calculation, and our rules for which values count, were refined after results on those cases had been seen, though nothing was fitted to them. Formation energies were checked only for 8 interstitial 3d metals in Si, and were 0.43 eV (16%) from measured ones on average, and mostly too low.", "formation_energies": "They are VASP's, all raised by 0.01 eV, which is our DFT code's difference from it on single points at a charge of 0, each with its own elements. That is because VASP's PAW files here are lighter."}, "values": {"host_band_gap_in_HSE06_eV": 10.52, "stable_charges": [1, 0], "further_charges_may_be_stable": true, "transition_levels": [{"charges": "+1/0", "above_valence_band_eV": 1.33, "below_conduction_band_eV": 9.19}], "formation_energy_with_fermi_level_at_valence_band_top_eV": {"+1": 2.12, "0": 3.45}, "formation_energy_with_fermi_level_in_mid_gap_eV": 3.45, "growth_for_these_energies": {"favours_the_defect": "most", "chemical_potentials_from_elements_at_0_K_eV": {"Ar": 0.0}, "in_equilibrium_with": ["elemental Ar"]}, "unpaired_electrons": {"+1": 1, "0": 0}, "capture_of_a_carrier": {"charge_before": 1, "captures": "electron", "zero_phonon_line_eV": 9.19, "relaxation_energy_eV": 1.5, "mean_phonon_energy_meV": 66, "huang_rhys_factor": 22.7, "classical_barrier_to_nonradiative_capture_eV": 9.82, "emission_peak_if_radiative_eV": 7.68, "emission_width_at_300_K_eV": 0.8}}, "bader_charges": {"method": "Bader's partition of r²SCAN's density in our DFT code, on VASP's structures and spins, in units of e. They are usually much smaller than formal charges.", "by_the_cell's_charge": {"+2": {"guest": 0.47, "nearest_neighbours": [{"element": "F", "count": 9, "mean_charge": -0.79, "in_the_perfect_crystal": -0.89}]}, "+1": {"guest": 0.36, "nearest_neighbours": [{"element": "F", "count": 9, "mean_charge": -0.84, "in_the_perfect_crystal": -0.89}]}, "0": {"guest": 0.01, "nearest_neighbours": [{"element": "F", "count": 12, "mean_charge": -0.89, "in_the_perfect_crystal": -0.89}]}}}, "second_code": {"method": "Our DFT code repeated the stable states in r²SCAN as single points on VASP's structures and spins, with its own PAW files and its own energies of the elements. It then searched each for a lower electronic state, with the spin free and the atoms held. The structures, the band edges, any change in a larger supercell and any hydrogen-like estimate are taken from the first calculation, so those aren't checked.", "levels_above_valence_band": {"(+1/0)": {"VASP_eV": 1.33, "dft_eV": 1.34, "difference_as_percent_of_the_gap": 0.2}}, "formation_energy_from_the_elements_in_mid_gap": {"VASP_eV": 3.45, "dft_eV": 3.45, "difference_as_percent": 0.2}, "search_by_charge": {"+2": "It found no state more than 0.05 eV lower.", "+1": "It found no state more than 0.05 eV lower.", "0": "It found no state more than 0.05 eV lower."}}, "g0w0": {"method": "Our DFT code ran G₀W₀ from r²SCAN, without spin–orbit coupling, on the host's own cell, with a k-mesh of 3×3×3, and on the defect's closed shells, with the supercell's 64 sites and one k-point. A closed shell's quasiparticle gives the level with the atoms held, and our own code corrects that for the cell's size, taking its charge as a point. VASP's energy of the relaxation that follows is added where an electron leaves, and subtracted where one arrives. A level that takes several electrons at once is the mean of its steps. These levels weren't converged in the cell's size or checked against measurements, and a d or f level can depend strongly on the functional from which G₀W₀ starts.", "host's_gap_eV": 13.68, "levels": {"(+1/0)": {"r²SCAN's_level_as_percent_of_HSE06's_gap": 13, "G₀W₀'s_level_above_its_valence_band_eV": 1.82, "as_percent_of_its_gap": 13, "steps": [{"from_charge": 0, "to_charge": 1, "G₀W₀'s_level_with_the_atoms_held_eV": 1.06, "r²SCAN's_relaxation_energy_eV": 0.89, "change_in_a_larger_supercell_eV": -0.13}]}}}}, "HSE06": {"method": {"name": "HSE06 supercell at one k-point, with the atoms relaxed from where r²SCAN left them after a search in PBEsol, and corrected for its size, with r²SCAN's changes of energy in a larger supercell of 152 atoms", "program": "Our DFT code, after the semilocal runs in VASP 6.6.1, with our own scripts for the search, the relaxations and the size correction", "known_error": "As it's run here, against 9 measured levels of interstitials (all in Si or Ge), this method was 0.13 eV off on average, or 12% of the gap (28% at worst), where guessing mid-gap is 26% off. Any that it didn't find in the gap (2) count as at its edge. That missed our pass mark, since it lacked over a fifth of the levels. It gave no value for 1 more. The tests of the method as it's run here weren't blind: the calculation, and our rules for which values count, were refined after results on those cases had been seen, though nothing was fitted to them."}, "values": {"host_band_gap_eV": 10.54, "stable_charges": [1, 0], "further_charges_may_be_stable": true, "transition_levels": [{"charges": "+1/0", "above_valence_band_eV": 1.03, "below_conduction_band_eV": 9.52}], "capture_of_a_carrier": {"charge_before": 1, "captures": "electron", "zero_phonon_line_eV": 9.52, "relaxation_energy_eV": 2.09, "mean_phonon_energy_meV": 67, "huang_rhys_factor": 31.1, "classical_barrier_to_nonradiative_capture_eV": 6.58, "emission_peak_if_radiative_eV": 7.43, "emission_width_at_300_K_eV": 0.95}}}, "DD-RSH-CAM": {"method": {"name": "DD-RSH-CAM supercell at one k-point, with the atoms relaxed from where r²SCAN left them after a search in PBEsol, and corrected for its size, with r²SCAN's changes of energy in a larger supercell of 152 atoms", "program": "Our DFT code, after the semilocal runs in VASP 6.6.1, with our own scripts for the search, the relaxations and the size correction", "known_error": "As it's run here, against 9 measured levels of interstitials (all in Si or Ge), this method was 0.23 eV off on average, or 20% of the gap (54% at worst), and mostly too high, where guessing mid-gap is 26% off. Any that it didn't find in the gap (2) count as at its edge. That missed our pass mark, since it lacked over a fifth of the levels. It gave no value for 1 more. The tests of the method as it's run here weren't blind: the calculation, and our rules for which values count, were refined after results on those cases had been seen, though nothing was fitted to them."}, "values": {"host_band_gap_eV": 15.53, "stable_charges": null, "transition_levels": [{"charges": "+2/+1", "above_valence_band_eV": null, "below_conduction_band_eV": null}, {"charges": "+1/0", "above_valence_band_eV": 3.63, "below_conduction_band_eV": 11.9}], "capture_of_a_carrier": {"charge_before": 1, "captures": "electron", "zero_phonon_line_eV": 11.9, "relaxation_energy_eV": 2.82, "mean_phonon_energy_meV": 69, "huang_rhys_factor": 41.0, "classical_barrier_to_nonradiative_capture_eV": 7.31, "emission_peak_if_radiative_eV": 9.08, "emission_width_at_300_K_eV": 1.11}}}}, "agreement": "The functionals r²SCAN and HSE06 agree that this defect can turn positive (a donor level), and that it is stable at a charge of +1 and 0. A level counts here however deep it is, and needn't dope the crystal. Further charges may be stable in each. The defect has no settled list of charges in DD-RSH-CAM. The one level that can be compared is (+1/0): r²SCAN, HSE06 and DD-RSH-CAM put it 13%, 10% and 23% of the way up their gaps, and differ by 13% of the gap. Levels that aren't settled in DD-RSH-CAM are left out of this comparison, and may differ more. These results aren't independent: the hybrids start from r²SCAN's structures and spins, or from each other's, and try no other charge, and r²SCAN takes HSE06's band edges. At a charge of +2 the two hybrids ended in different structures. Each tried the other's only where its notes say so, and no value of r²SCAN's comes from either.", "formation_energy_from_the_elements_in_mid_gap": {"about": "The guest comes from its element at 0 K, and any atom that it replaces returns to its own, so no compound limits their chemical potentials. The Fermi level is in the middle of HSE06's gap, and each method has its own lowest charge there. The elements have r²SCAN's structures and magnetic orders in each method, but for weak moments and moves worth under 0.05 eV, and any change that r²SCAN found in a larger supercell is added in each. Unless it's noted otherwise, the r²SCAN and rev-vdW-DF2 values are VASP's, shifted by our DFT code's difference from it on single points in r²SCAN. The HSE06 value comes from the same code and supercells as its levels, with no dispersion forces. The rev-vdW-DF2 value comes from single points in VASP on r²SCAN's structures and spins, at each charge within 0.5 eV of the lowest in r²SCAN. HSE06's and rev-vdW-DF2's formation energies haven't been checked against measurements.", "r²SCAN": {"program": "VASP, shifted towards our DFT code", "charge": 0, "energy_eV": 3.45}, "HSE06": {"program": "our DFT code", "charge": 0, "energy_eV": 3.72, "by_charge_with_fermi_level_at_valence_band_top_eV": {"+1": 2.7, "0": 3.72}}, "rev-vdW-DF2": {"program": "VASP, shifted towards our DFT code", "charge": 0, "energy_eV": 3.54}, "agreement": {"on_the_sign": "they agree", "spread_eV": 0.27, "spread_as_percent_of_the_mean_size": 8}}, "explaining_quantities": {"about": "These are for the first supercell, and the charges that came out stable, except those whose energy is only an estimate. Each functional relaxes from the last one's structure, and stops once it's predicted to gain under 8 meV more (16 in r²SCAN, after its first step), so distances may be a few hundredths of an Å off its own minimum, or still the last one's. One k-point can split bonds that should be equal, by as much as 6% for a soft centre in a narrow gap, and so a splitting of that size doesn't show a real distortion. A guest's move off its site may be false too. Orbitals are Kohn–Sham ones at the supercell's one k-point, which misses the band edges, and count from that functional's own valence-band top with no correction for the cell's charge, so they aren't transition levels. The nearest atoms needn't all be bonded.", "host_band_edges_on_r²SCAN's_structure_with_the_mean_potentials_aligned": {"r²SCAN": {"valence_band_top_eV": 0.0, "conduction_band_bottom_eV": 9.08}, "HSE06": {"valence_band_top_eV": -1.18, "conduction_band_bottom_eV": 9.34}}, "host_static_permittivity_in_r²SCAN_principal_values": [4.7, 4.7, 5.0], "r²SCAN": {"moments_and_shares": "within VASP's atomic spheres", "by_charge": {"+2": {"is_settled": false, "nearest_atoms_Å": {"F": [2.25, 2.26, 2.27, 2.57, 2.57, 2.57, 2.57, 2.58, 2.58, 2.79, 2.79, 2.8]}, "largest_move_of_a_host_atom_Å": 0.24, "the_cell's_moment_μB": 2, "moment_on_the_guest_μB": 0.56, "highest_filled_orbital": {"eV": -0.24, "percent_on_the_guest": 2}, "lowest_empty_orbital": {"eV": -0.01, "percent_on_the_guest": 27}}, "+1": {"nearest_atoms_Å": {"F": [2.14, 2.35, 2.37, 2.58, 2.59, 2.59, 2.6, 2.6, 2.6]}, "largest_move_of_a_host_atom_Å": 0.28, "the_cell's_moment_μB": 1, "moment_on_the_guest_μB": 0.41, "highest_filled_orbital": {"eV": 0.07, "percent_on_the_guest": 24}, "lowest_empty_orbital": {"eV": 0.6, "percent_on_the_guest": 41}}, "0": {"no_atom_moved_in_this_functional": true, "nearest_atoms_Å": {"F": [2.39, 2.4, 2.4, 2.61, 2.62, 2.62, 2.62, 2.62, 2.62, 2.8, 2.8, 2.81]}, "largest_move_of_a_host_atom_Å": 0.38, "the_cell's_moment_μB": 0, "highest_filled_orbital": {"eV": 0.86, "percent_on_the_guest": 45}, "lowest_empty_orbital": {"eV": 9.81, "percent_on_the_guest": 1}}}}, "HSE06": {"moments_and_shares": "Hirshfeld's and Voronoi's, in our DFT code", "by_charge": {"+1": {"nearest_atoms_Å": {"F": [2.06, 2.36, 2.37, 2.58]}, "largest_move_of_a_host_atom_Å": 0.25, "the_cell's_moment_μB": 1, "moment_on_the_guest_μB": 0.46, "highest_filled_orbital": {"eV": 0.12, "percent_on_the_guest": 24}, "lowest_empty_orbital": {"eV": 2.36, "percent_on_the_guest": 46}}, "0": {"nearest_atoms_Å": {"F": [2.39, 2.39, 2.39, 2.62, 2.62, 2.62, 2.62, 2.62, 2.62, 2.8, 2.8, 2.8]}, "largest_move_of_a_host_atom_Å": 0.36, "the_cell's_moment_μB": 0, "highest_filled_orbital": {"eV": 1.04, "percent_on_the_guest": 51}, "lowest_empty_orbital": {"eV": 11.27, "percent_on_the_guest": 1}}}}, "DD-RSH-CAM": {"moments_and_shares": "Hirshfeld's and Voronoi's, in our DFT code", "by_charge": {"+2": {"is_settled": false, "nearest_atoms_Å": {"F": [2.18, 2.19, 2.49, 2.56, 2.56, 2.56, 2.56, 2.64, 2.64, 2.67, 2.73]}, "largest_move_of_a_host_atom_Å": 0.29, "the_cell's_moment_μB": 2, "moment_on_the_guest_μB": 0.32, "highest_filled_orbital": {"eV": 0.03, "percent_on_the_guest": 42}, "lowest_empty_orbital": {"eV": 7.08, "percent_on_the_guest": 12}}, "+1": {"is_settled": false, "nearest_atoms_Å": {"F": [2.0, 2.48, 2.48, 2.55]}, "largest_move_of_a_host_atom_Å": 0.22, "the_cell's_moment_μB": 1, "moment_on_the_guest_μB": 0.4, "highest_filled_orbital": {"eV": 0.23, "percent_on_the_guest": 42}, "lowest_empty_orbital": {"eV": 8.03, "percent_on_the_guest": 40}}, "0": {"is_settled": false, "nearest_atoms_Å": {"F": [2.45, 2.46, 2.46, 2.6, 2.6, 2.6, 2.6, 2.6, 2.6, 2.69, 2.69, 2.7]}, "largest_move_of_a_host_atom_Å": 0.29, "the_cell's_moment_μB": 0, "highest_filled_orbital": {"eV": 1.32, "percent_on_the_guest": 64}, "lowest_empty_orbital": {"eV": 16.25, "percent_on_the_guest": 0}}}}}, "structure": {"host": {"relaxed_in": "r²SCAN", "relaxed_by": "our DFT code", "cell": {"a": 4.884, "c": 12.484}, "sites": [["Al", "6b", 0, 0, 0], ["F", "18e", 0.4135, 0, 0.25]], "starting_structure": "a measured one from the Crystallography Open Database"}, "defect_in_r²SCAN": {"supercell_vectors_Å": [[-4.884, -8.459, 0.0], [-9.768, 0.0, 0.0], [-4.884, -2.82, -8.323]], "the_16_nearest_atoms_from_the_guest_by_charge_Å": {"+2, not settled": [["F", -2.25, -0.01, 0.0], ["F", 1.14, 1.95, -0.01], ["F", 1.14, -1.96, 0.0], ["F", 1.44, 0.37, 2.09], ["F", -0.4, 1.43, -2.1], ["F", -0.4, -1.44, 2.09], ["F", -1.03, -1.07, -2.1], ["F", -1.04, 1.06, 2.1], ["F", 1.45, -0.38, -2.1], ["F", -1.39, 2.42, 0.0], ["F", -1.39, -2.43, -0.01], ["F", 2.8, 0.0, -0.01], ["Al", -2.51, 1.49, 1.11], ["Al", -0.03, 2.92, -1.12], ["Al", -2.5, -1.5, -1.12], ["Al", 2.55, 1.43, 1.11]], "+1": [["F", 1.07, 1.86, 0.0], ["F", 1.03, -2.12, -0.06], ["F", -2.36, -0.16, 0.04], ["F", 1.4, 0.29, 2.14], ["F", -0.46, 1.36, -2.15], ["F", -1.13, 0.97, 2.12], ["F", 1.4, -0.49, -2.13], ["F", -0.44, -1.53, 2.06], ["F", -1.11, -1.14, -2.06], ["F", 2.73, -0.13, 0.02], ["F", -1.48, 2.3, -0.02], ["F", -1.48, -2.56, 0.0], ["Al", 2.49, 1.31, 1.12], ["Al", -0.12, 2.81, -1.12], ["Al", 2.43, -1.57, -1.09], ["Al", -2.58, 1.32, 1.08]], "0": [["F", -2.39, 0.0, 0.01], ["F", 1.2, -2.07, 0.01], ["F", 1.19, 2.08, 0.02], ["F", 1.45, -0.4, -2.13], ["F", -0.39, -1.46, 2.14], ["F", -0.39, 1.47, -2.13], ["F", -1.09, -1.06, -2.14], ["F", 1.46, 0.4, 2.14], ["F", -1.08, 1.07, 2.14], ["F", 2.8, 0.01, 0.0], ["F", -1.4, -2.43, 0.0], ["F", -1.41, 2.44, 0.0], ["Al", 2.48, -1.44, -1.06], ["Al", 0.0, -2.87, 1.07], ["Al", -2.5, -1.43, -1.06], ["Al", 2.48, 1.45, 1.07]]}}}, "notes": {"on all the methods": ["Charges from +2 to −2 were calculated, in a supercell of 64 atoms whose images lie 9.8 Å apart. There, at one mean-value k-point, away from Γ, VASP relaxed 81 defect structures with PBEsol, and then, with r²SCAN, the best at each charge that the defect held. A relaxation stops, often at its first step in the second functional, once it is predicted to gain under 4 meV more in the first or 8 meV in the second (16 after its first step), and that gain is counted. One that runs out of steps may have up to 50 meV left. The size correction (after Kumagai and Oba) uses a static permittivity of 4.7 to 5.0 by axis. Of the structures in PBEsol, 64 began from random places, at charges of +2, +1 and 0. An earlier best structure at each such charge was also relaxed further in PBEsol, towards a tolerance of 0.2 meV. Where PBEsol left other forms near the best there, the lowest few were relaxed in r²SCAN too. That stage found no clearly lower state that is counted.", "Only its likeliest places and some random ones were calculated, so a lower one may have been missed.", "A guest that takes a host atom's site, and leaves that atom between the others, can count as this defect too, but the search often misses such forms. The values aren't compared with those of the two as separate defects, which may cost less.", "Only the nearest neighbours are listed, so longer bonds may be left out.", "Every value leaves out spin–orbit coupling, which in r²SCAN hardly changes the host's gap.", "The host was relaxed with its symmetry kept. On a coarser k-mesh that both codes took, VASP's gap with the supercell's PAW files differs from our DFT code's in HSE06 by −0.041 eV (−0.4%), and in DD-RSH-CAM by −0.172 eV (−1.1%). The conduction-band bottom is set by our DFT code's gap, so depths below it from VASP's cells would change by as much against VASP's own.", "DD-RSH-CAM's share of exact exchange comes from the electronic permittivity in r²SCAN, and wasn't made self-consistent. Fitted to the screening in the random-phase approximation on r²SCAN's bands, its inverse range is 1.55 Å⁻¹.", "The search can still miss a lower structure. In 91 settled defects of a random sample, twelve further random starting structures at each charge that they held lowered the least energy at some Fermi level by over 0.1 eV in 11, in r²SCAN's first supercell. The median of those falls was 0.4 eV (17% of the gap), and the largest 1.9 eV. Counting unstable charges too, 27 of 424 states fell by over 0.1 eV. This record's search had one more round than was tested there, and how often that still misses a structure wasn't measured.", "To scale any error here, 0.1 eV is 0.95% of this crystal's gap in HSE06. The tests and other runs of ours that the methods' notes cite mostly used earlier builds of the programs."], "on r²SCAN": ["Aligned by the mean electrostatic potential, HSE06's valence-band top lies 1.18 eV below r²SCAN's, and its conduction-band bottom 0.26 eV above r²SCAN's, whose gap is 9.08 eV with the supercell's settings. Unless it is said below, a deep level stays put while those edges move, so its depth changes by that edge's shift.", "With r²SCAN, VASP also relaxed the states that are stable or nearly so in a larger supercell, of 152 atoms whose images lie 12.5 Å apart, and corrected them likewise. That changed their energies by −0.04 eV at +1 and −0.17 eV at 0. One more state was run in that cell, but at a charge of +2, a carrier that was held in the first cell didn't stay localised there by our test, which can be too strict, so its energy is less sure. The results include those changes, while the structures and the relaxation that follows a capture are the first cell's. Any other charge takes the change of the nearest one that was repeated. Counting from the valence-band top, the first cell alone gave (+2/+1) at 0.14 eV; (+1/0) at 1.46 eV. Not all of that is settled. A still larger cell might move (+1/0) and the formation energy by up to as much again, either way.", "At a charge of 0, it has 12 F at 2.39 to 2.81 Å. At a charge of +1, with one unpaired electron and 69% of the atoms' spin on one Ar and one F, it has 9 F at 2.14 to 2.60 Å. At a charge of +2, with two unpaired electrons and 66% of the atoms' spin on one Ar and three F, it has 9 F at 2.25 to 2.58 Å.", "At a charge of +1 the defect can capture an electron from the conduction-band bottom, which frees 9.19 eV. The atoms then move, by 1.9 amu^½ Å in mass-weighted distance, and give 1.50 eV to phonons, so the emission peaks at 7.68 eV. Of that relaxation, 0.66 eV is the correction for the cell's size, mostly for the ions' polarisation beyond it. The motion and its forces are only those within the cell. By the forces that set off that motion, the phonons' mean energy is 66 meV, and so the Huang–Rhys factor is 23. That makes the band 0.74 eV wide at half its height in the cold, and 0.80 eV at 300 K. The two states' parabolas cross 9.8 eV up, which is the classical barrier to capture without light. Any error in HSE06's gap passes into these energies. Stiff modes rule the phonons' mean energy, so the Huang–Rhys factor is a lower bound. In our tests of an earlier version of this method in GaN, emission peaks were 0.15 to 0.9 eV too low, or 4 to 26% of its gap.", "At a charge of +2, but for the move of the valence-band top to HSE06's, holes are bound hardly more deeply than in the perfect crystal, if at all, and may lie on the host. So that charge isn't counted. Whether a charge more positive than +1 is stable isn't known, since that turns on an energy that this method can't give.", "These numbers aren't settled, and are only for information. With the Fermi level at the valence-band top, the formation energy came out at 1.99 eV at a charge of +2. Counted from the valence-band top, the runs put the level (+2/+1) at 0.14 eV.", "By this method, the last hole at a charge of +1 is bound hardly more deeply, if at all, than one that traps itself in the perfect crystal, which gains 1.62 eV with its self-interaction avoided. So it may belong or pass to the host, and that charge may not be stable. HSE06 often makes so wide a gap too narrow, by a few tenths of an eV or, in the widest, by over 2 eV, so levels may lie further from one edge or both than is given, and one just inside the true gap may be missed. The edges' error also passes into the formation energies of charged states, and of those with a shallow or localised carrier.", "The chemical potentials rest on energies at 0 K in r²SCAN, by our DFT code, of the elements, the host and any competing phases, each relaxed within its symmetry and searched for lower magnetic states in small cells. Those phases were picked from lists of known and predicted crystals by earlier calculations and learned potentials' estimates, so one may have been missed. Unmeasured cells that seem to be only the host with a little of the guest weren't counted."], "on HSE06": ["Our DFT code then relaxed the perfect cell and three of the defect's structures in HSE06, on the same lattice. The perfect cell's atoms moved by up to 0.01 Å, which gained 0.02 eV, and the defect's structures were given the same moves beforehand. The valence-band top and the gap of 10.54 eV are HSE06's by our DFT code for the crystal's own cell, whose atoms were relaxed likewise, but on a k-mesh and with its symmetry kept. That widened the gap by 0.03 eV.", "The study in r²SCAN has these doubts. At a charge of +2, but for the move of the valence-band top to HSE06's, holes are bound hardly more deeply than in the perfect crystal, if at all, and may lie on the host. So that charge isn't counted. Whether a charge more positive than +1 is stable isn't known, since that turns on an energy that this method can't give. The hybrid started only from its structures, so a level beside a charge of +2 isn't settled here either.", "At each structure's end our DFT code searched for a lower electronic state, with the net spin free. The atoms were held in that search, so it can miss a state that is lower only once they have moved. For the states that count it found none more than 0.03 eV lower.", "With r²SCAN, VASP also relaxed the states that are stable or nearly so in a larger supercell, of 152 atoms whose images lie 12.5 Å apart, and corrected them likewise. That changed their energies by −0.04 eV at +1 and −0.17 eV at 0. One more state was run in that cell, but at a charge of +2, a carrier that was held in the first cell didn't stay localised there by our test, which can be too strict, so its energy is less sure. HSE06 wasn't run in that cell, and its energies at those charges are given the same changes. A still larger cell might move a level by up to as much again, either way. Any other charge takes the change of the nearest one that was repeated.", "As the Fermi level rises through the gap, the defect's charge goes from +1 to 0. (+1/0) lies 1.03 eV above the valence-band top and 9.52 eV below the conduction-band bottom. No negative state was found to be stable in the gap.", "Counting from the valence-band top, the study from r²SCAN's energies, in HSE06's gap of 10.52 eV on r²SCAN's structure, has (+2/+1) at 0.14 eV; (+1/0) at 1.33 eV. Not all of that study's levels are settled.", "At a charge of 0, it has 12 F at 2.39 to 2.80 Å. At a charge of +1, with one unpaired electron and 85% of the atoms' spin on one Ar and one F, it has 3 F at 2.06 to 2.37 Å.", "The defect's own relaxation in HSE06 gained 0.18 eV at +2, 0.09 eV at +1 and 0.01 eV at 0.", "At a charge of +1 the defect can capture an electron from the conduction-band bottom, which frees 9.52 eV. The atoms then move, by 2.4 amu^½ Å in mass-weighted distance, and give 2.09 eV to phonons, so the emission peaks at 7.43 eV. Of that relaxation, 0.68 eV is the correction for the cell's size, mostly for the ions' polarisation beyond it. The motion and its forces are only those within the cell. By the forces that set off that motion, the phonons' mean energy is 67 meV, and so the Huang–Rhys factor is 31. That makes the band 0.88 eV wide at half its height in the cold, and 0.95 eV at 300 K. The two states' parabolas cross 6.6 eV up, which is the classical barrier to capture without light. Any error in HSE06's gap passes into these energies. Stiff modes rule the phonons' mean energy, so the Huang–Rhys factor is a lower bound. This hybrid's light, as it's calculated here, wasn't checked against measurement.", "In the study in r²SCAN, the last hole at a charge of +1 is bound hardly more deeply, if at all, than one that traps itself in the perfect crystal, which gains 1.62 eV with its self-interaction avoided. So it may belong or pass to the host, and that charge may not be stable. HSE06 often makes so wide a gap too narrow, by a few tenths of an eV or, in the widest, by over 2 eV, so levels may lie further from one edge or both than is given, and one just inside the true gap may be missed.", "The search can miss holes that are trapped on separate anions, and the hybrid was given a further start for them only where its notes say so, on one choice of atoms. So a state with several holes may lie lower than any here, by some tenths of an eV or more, which would move or add levels on the valence band's side."], "on DD-RSH-CAM": ["Our DFT code then relaxed the perfect cell and three of the defect's structures in DD-RSH-CAM, on the same lattice. The perfect cell's atoms moved by up to 0.14 Å, which gained 0.98 eV, and the defect's structures were given the same moves beforehand. The valence-band top and the gap of 15.53 eV are DD-RSH-CAM's by our DFT code for the crystal's own cell, whose atoms were relaxed likewise, but on a k-mesh and with its symmetry kept. That widened the gap by 0.12 eV. DD-RSH-CAM's share of exact exchange falls from 100% at short range to 51% at long range, which is the inverse of the crystal's electronic permittivity, and is half way between at 0.3 Å.", "The study in r²SCAN has these doubts. At a charge of +2, but for the move of the valence-band top to HSE06's, holes are bound hardly more deeply than in the perfect crystal, if at all, and may lie on the host. So that charge isn't counted. Whether a charge more positive than +1 is stable isn't known, since that turns on an energy that this method can't give. The hybrid started only from its structures, so a level beside a charge of +2 isn't settled here either.", "At each structure's end our DFT code searched for a lower electronic state, with the net spin free. The atoms were held in that search, so it can miss a state that is lower only once they have moved. For the states that count it found none more than 0.03 eV lower.", "With r²SCAN, VASP also relaxed the states that are stable or nearly so in a larger supercell, of 152 atoms whose images lie 12.5 Å apart, and corrected them likewise. That changed their energies by −0.04 eV at +1 and −0.17 eV at 0. One more state was run in that cell, but at a charge of +2, a carrier that was held in the first cell didn't stay localised there by our test, which can be too strict, so its energy is less sure. DD-RSH-CAM wasn't run in that cell, and its energies at those charges are given the same changes. A still larger cell might move a level by up to as much again, either way. Any other charge takes the change of the nearest one that was repeated.", "As the Fermi level rises through the gap, the defect's charge seems to go from +2 to +1, then 0. (+2/+1) isn't settled, and came out 2.30 eV above the valence-band top and 13.22 eV below the conduction-band bottom. (+1/0) lies 3.63 eV above the valence-band top and 11.90 eV below the conduction-band bottom. No negative state was found to be stable in the gap.", "Counting from the valence-band top, the study from r²SCAN's energies, in HSE06's gap of 10.5 eV, has (+2/+1) at 0.14 eV; (+1/0) at 1.33 eV. That puts (+2/+1) 10.38 eV and (+1/0) 9.19 eV below HSE06's conduction-band bottom. Not all of that study's levels are settled.", "At a charge of 0, it has 12 F at 2.45 to 2.70 Å. At a charge of +1, with one unpaired electron and 95% of the atoms' spin on one F and one Ar, it has 1 F at 2.00 Å. At a charge of +2, with two unpaired electrons and 80% of the atoms' spin on two F, it has 9 F at 2.18 to 2.64 Å.", "The defect's own relaxation in DD-RSH-CAM gained 1.60 eV at +2, 0.60 eV at +1 and 0.16 eV at 0.", "At a charge of +1 the defect can capture an electron from the conduction-band bottom, which frees 11.90 eV. The atoms then move, by 3.2 amu^½ Å in mass-weighted distance, and give 2.82 eV to phonons, so the emission peaks at 9.08 eV. Of that relaxation, 0.69 eV is the correction for the cell's size, mostly for the ions' polarisation beyond it. The motion and its forces are only those within the cell. By the forces that set off that motion, the phonons' mean energy is 69 meV, and so the Huang–Rhys factor is 41. That makes the band 1.04 eV wide at half its height in the cold, and 1.11 eV at 300 K. The two states' parabolas cross 7.3 eV up, which is the classical barrier to capture without light. Any error in DD-RSH-CAM's gap passes into these energies. Stiff modes rule the phonons' mean energy, so the Huang–Rhys factor is a lower bound. This hybrid's light, as it's calculated here, wasn't checked against measurement.", "In the study in r²SCAN, the last hole at a charge of +1 is bound hardly more deeply, if at all, than one that traps itself in the perfect crystal, which gains 1.62 eV with its self-interaction avoided. So it may belong or pass to the host, and that charge may not be stable. In our tests on seven alkali halides, DD-RSH-CAM's gap was within 0.45 eV of the measured one in five, and 0.8 and 1.3 eV too wide in the two fluorides. So this gap may be too wide, and levels may lie nearer one edge or both than is given.", "The search can miss holes that are trapped on separate anions, and the hybrid was given a further start for them only where its notes say so, on one choice of atoms. So a state with several holes may lie lower than any here, by some tenths of an eV or more, which would move or add levels on the valence band's side."]}, "run_times": ["HSE06 single point, with a search for lower states, in our DFT code, 2 runs (64 to 65 atoms): 81 to 109 s each on 8 vCPUs (AMD EPYC).", "HSE06 relaxation, with a search for lower states, in our DFT code, 4 runs (64 to 65 atoms): 71 to 818 s each on 8 vCPUs (AMD EPYC, Intel Xeon).", "HSE06 band edges of the host in our DFT code (8 atoms): 6 s on 16 vCPUs (AMD EPYC).", "HSE06 relaxation of the host's own cell in our DFT code (8 atoms): 19 s on 8 vCPUs (AMD EPYC).", "HSE06 band edges of the host in our DFT code (8 atoms): 10 s on 8 vCPUs (AMD EPYC).", "DD-RSH-CAM single point, with a search for lower states, in our DFT code, 2 runs (64 to 65 atoms): 187 to 190 s each on 8 vCPUs (AMD EPYC, Intel Xeon).", "DD-RSH-CAM relaxation, with a search for lower states, in our DFT code, 5 runs (64 to 65 atoms): 182 to 3,410 s each on 8 vCPUs (AMD EPYC, Intel Xeon).", "DD-RSH-CAM band edges of the host in our DFT code (8 atoms): 11 s on 16 vCPUs (AMD EPYC).", "DD-RSH-CAM relaxation of the host's own cell in our DFT code (8 atoms): 32 s on 8 vCPUs (AMD EPYC).", "DD-RSH-CAM band edges of the host in our DFT code (8 atoms): 18 s on 8 vCPUs (AMD EPYC).", "HSE06 single point of a reference in our DFT code (1 atoms): 6 s on 8 vCPUs (AMD EPYC).", "r²SCAN single point, with a search for lower states, in our DFT code, 4 runs (64 to 65 atoms): 21 to 161 s each on 8 vCPUs (AMD EPYC, Intel Xeon).", "r²SCAN single point of a reference in our DFT code (1 atoms): 11 s on 8 vCPUs (Intel Xeon).", "G₀W₀ of the host in our DFT code (8 atoms): 5 s on 16 vCPUs (AMD EPYC).", "G₀W₀ of a doped supercell in our DFT code (65 atoms): 23 s on 16 vCPUs (AMD EPYC)."]}